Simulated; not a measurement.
{"formula": "Mn2Sn(PO4)3", "space_group": "R-3c", "property": "Bader charges", "method": {"name": "r²SCAN+U (U = 1.7 eV on Mn), with Bader's analysis of the density", "program": "our DFT code", "known_error": "In our tests on over 100 crystals, our DFT code's and VASP's mean charges of an element differed by 0.01 e in the median, and by about 0.3 e at most, in perchlorates, where our DFT code's match a calculation with all the electrons."}, "notes": ["Sites are numbered by element in the order of the structure's list, and are given only where an element's atoms differ by 0.05 e or more.", "A Bader charge is not an oxidation state: in a salt it's usually smaller, and in an alloy it also counts how the atoms share the space.", "Our own script averages the atoms' charges, and gives any maximum of the density on a bond between two like atoms of a non-metal or metalloid to those atoms.", "Electrons between the atoms, as in an electride, count as an atom's unless the density has a maximum there.", "The values leave out spin–orbit coupling.", "The remaining notes are on the crystal's structure and ground state.", "r²SCAN+U can choose the wrong magnetic order, or give one to a crystal that really has none."], "caution": "The crystal's structure or ground state is in some doubt; see the notes after the results.", "structure": {"cell": {"a": 8.71, "c": 20.425}, "sites": [["Mn", "12c", 0, 0, 0.1511], ["Sn", "6b", 0, 0, 0], ["P", "18e", 0.3027, 0, 0.25], ["O", "36f", 0.0012, 0.1716, 0.9277], ["O", "36f", 0.0107, 0.2147, 0.3116]], "relaxed_in": "r²SCAN+U (U = 1.7 eV on Mn)", "starting_structure": "a calculated one from the Alexandria database"}, "values": {"mean_charges_e": {"Mn": 1.79, "Sn": 2.67, "P": 3.89, "O": -1.49}, "charges_of_unlike_sites_e": {"O1": -1.47, "O2": -1.52}, "mean_basin_volumes_Å3": {"Mn": 9.0, "Sn": 11.1, "P": 2.9, "O": 15.2}}, "ground_state": {"method": "r²SCAN+U", "program": "our DFT code", "energy_above_hull_meV_per_atom": 112, "magnetic_order": "ferromagnetic", "kind_of_order_is_decided_in_this_method": false}, "notes_on_the_results": {"notes": ["The remaining notes are on the crystal's structure and ground state.", "A distortion to a lower symmetry strains the crystal by up to 1.4% and shifts atoms by up to 0.07 Å, which is averaged out in the structure that is given.", "The ground state's Fermi level lies about 0.3 eV below a gap of about 1.3 eV, with 2 holes between them for every 36 atoms.", "The crystal comes out as a metal with its U, which suits insulators: a U favours moments, and an order of charges or orbitals that would open a gap can be missed."]}, "run_times": {"this_property": ["Our DFT code, r²SCAN+U single point with Bader charges (36 atoms, 192 k-points, spin-polarised): 2.5 min on 16 vCPUs (AMD EPYC)."]}}